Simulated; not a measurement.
{"film": "amorphous Ga–Zn oxide (Ga:Zn = 5:1)", "defect": "one added H", "method": "Plane-wave PAW DFT in VASP 6.6.1, with the potentials In_d, Ga_d_GW, Zn, O and H, at 450 eV, in a periodic amorphous cell of about 72 metal atoms, made self-consistent at the one k-point (¼, ¼, ¼). Each run begins with a rough one in PBEsol, which in a charged cell gives a BRMIX warning, as it starts from neutral atoms. Every run is a single point at a structure that r²SCAN relaxed in our DFT code, in a cell that a learned potential had quenched. A defect's structure is a minimum from a search about one site. It needn't be the lowest there, nor its charge the stable one. The cell has one defect for about 100 O, and a uniform background cancels any charge. Its O are matched to the perfect film's by the least movement, which also names any vacant site, and a distance from the defect is from the nearest of that site and its H. r²SCAN and LAK are meta-GGAs, and HSE06 is a screened hybrid. A shift is a core electron's binding energy, as XPS sees it, less its element's mean in the perfect cell. An initial-state shift has no hole, and is that of the depth of r²SCAN's 1s level, for the metals too. A shift with the hole comes from the cost in total energy of taking an electron from one atom's O 1s, In 3d, Ga 2p or Zn 2p shell and out of the cell, while the valence electrons relax, without spin, and the atoms and the other core electrons are held. That cost less the 1s level's depth is set against its mean over eight O, or two atoms of that metal, drawn at random from the perfect cell, and the difference is added to the initial-state shift. A defect's cell is aligned with the perfect one on the levels of the half of the atoms that lie furthest from the defect. The atoms described are any hydroxyl's O, the nearest metal to any H on metal and, where electrons are trapped, the nearby metal or pair of metals whose spheres gain most s electrons in r²SCAN. Beside an H, those must also match the metals that hold the electrons in our DFT code. If that leaves no O or no metal, the most changed one is added, which is that within 4 Å whose 1s level the defect moves most, up or down. In, Ga and Zn count as bonded to O within 2.65, 2.35 and 2.5 Å, and to H within 2.45, 2.2 and 2.25, and H to O within 1.3.", "film's_making": "The film is modelled by 8 cubic, periodic and stoichiometric cells of 174 atoms, with no surface and no hydrogen of their own. A learned potential cooled each from a melt, at 10 K/ps from 1,900 to 700 K, at no pressure. r²SCAN relaxed the cells to zero pressure, though a cube keeps a shear stress of about 1 GPa, and aged them: it put a vacancy (neutral, and +2) or a proton at each O, or a hydride beside each metal atom, relaxed, undid that and relaxed again, and kept any form that was over 0.04 eV lower with no O–O or metal–metal bond. A wider search can still find lower ones. A sputtered or ALD film isn't made so, and its structure may differ.", "known_errors": "An initial-state shift can have the wrong sign beside a defect: in our first 450 or so defects, r²SCAN's hole added 0.4 to 1.0 eV at a hydroxyl, and took 0.3 to 1.0 eV from a metal with trapped electrons, 0.2 ± 0.1 from a hydride's metal and 0.1 ± 0.2 from an O beside a vacancy. Beside a charged defect that was alone, with no free carriers, the shifts would be roughly 0.2 eV higher for each positive charge and lower for each negative one, which can be 100% of them, and that isn't added. The few drawn atoms leave the zero of the shifts with a hole unsure by about 0.04 eV, or 8% of a shift of 0.5 eV. In five defects' cells, a cutoff of 600 eV or four k-points moved r²SCAN's shifts by at most 0.01 eV, or 2% of their mean size. Between gases, such shifts were within about 5% of those of PySCF with all electrons, though each metal had only two or three gases. No larger cell was tried, and no second code has repeated a film.", "lab_check": "Against hydroxyls' measured O 1s shifts in eight crystalline hydroxides and oxyhydroxides, r²SCAN's were 14% (0.16 eV) off on average, mostly too small, which passes our bar of 25%. LAK's and HSE06's were 12% off. In amorphous InGaZnO₄, ZnGa₂O₄ and ZnAl₂O₄, seven separations of O 1s from a metal's line, less the same in that metal's own oxide, were 92% (0.23 eV) off in r²SCAN, which misses that bar, though the sources themselves scatter by 0.1 to 0.3 eV. The shifts of metal–metal bonds in GaSe and InSe had the right sign and were 33% too small, but are too few for a test. No shift at a vacancy or a hydride was checked.", "series": "XPS shifts: added H atoms in amorphous Ga–Zn oxide (Ga:Zn = 5:1)", "cell": {"name": "cell 1, site 136", "atoms_with_no_defect": "Ga60 Zn12 O102", "side_Å": 12.77, "film's_density_g/cm³": 5.2}, "charge": "−1", "hydrogen_is": "H on metal", "atoms_within_4_Å_of_the_defect_or_described_below,_by_their_numbers_in_this_cell,_xyz_in_Å": "H 174: 0.00 0.00 0.00; Ga 8: 0.65 -1.52 -0.30; Ga 52: 1.45 1.30 -0.43; Ga 34: -1.95 -0.58 0.78; O 120: 1.66 -0.16 -1.64; O 136: -0.96 -2.10 0.56; O 113: 1.28 1.49 1.42; O 78: -2.37 0.74 -0.37; O 127: 1.75 -1.18 1.45; O 134: -1.16 0.18 2.34; Ga 9: 0.82 -0.02 2.56; O 93: -0.56 -1.51 -2.21; O 103: 0.21 2.52 -1.15; Ga 45: -1.55 2.09 -1.28; Ga 57: 0.62 -0.62 -3.28; O 89: 1.96 -2.70 -0.85; O 164: -2.19 1.20 -2.82; O 172: 3.17 1.95 -0.76; O 108: -0.93 3.14 2.16; Ga 35: 3.11 -1.51 -1.96", "about_this_form": ["This form came from a search for H on metal, which usually isn't the lowest at this charge: in r²SCAN a hydroxyl beside a metal–metal bond is often lower."], "atoms": [{"line": "O 1s of atom 93", "is": "the most changed O within 4 Å", "neighbours_(and_how_many_O_each_metal_has)": "Ga at 1.80 Å (4 O), Ga at 1.82 Å (5 O), Ga at 2.26 Å (5 O)", "from_the_defect_Å": 2.73, "in_the_perfect_film": "Ga at 1.77 Å (4 O), Ga at 1.79 Å (5 O)", "moved_from_there_Å": 0.21, "initial-state_shift_in_r²SCAN_eV": -0.55, "of_which_the_change_from_the_perfect_film_eV": 0.53, "shift_with_the_hole_eV": {"r²SCAN": -0.53, "LAK": -0.52, "HSE06": -0.55}}, {"line": "Ga 2p of atom 8", "is": "the nearest metal to an H on metal", "neighbours": "O at 1.84, 1.93, 2.10, 2.15 and 2.26 Å; H at 1.68 Å; nearest metal Ga at 2.93 Å", "from_the_defect_Å": 1.68, "in_the_perfect_film": "O at 1.81, 1.86, 1.88 and 1.94 Å; nearest metal Ga at 3.14 Å", "moved_from_there_Å": 0.33, "initial-state_shift_in_r²SCAN_eV": -0.15, "of_which_the_change_from_the_perfect_film_eV": -0.13, "shift_with_the_hole_eV": {"r²SCAN": -0.38, "LAK": -0.34, "HSE06": -0.4}}], "other_atoms_within_4_Å": {"columns": "the atom (and its neighbours), its distance from the defect in Å, its initial-state shift in r²SCAN, and the change in that from the perfect film, in eV", "rows": ["Ga 52 (4 O and 1 H, was 4 O) 1.99 -0.26 0.09", "Ga 34 (4 O and 1 H, was 4 O) 2.18 -0.22 -0.12", "O 120 (Ga4, was Ga3) 2.34 -0.49 -0.28", "O 136 (Ga3) 2.38 -0.11 -0.36", "O 113 (Ga3) 2.42 -0.71 -0.29", "O 78 (Ga3) 2.51 -0.43 -0.04", "O 127 (Ga3) 2.56 -0.40 -0.44", "O 134 (Ga3Zn) 2.62 0.36 -0.07", "Ga 9 (5 O) 2.69 -0.16 -0.18", "O 103 (Ga3) 2.77 -0.04 -0.03", "Ga 45 (4 O) 2.90 -0.07 -0.01", "Ga 57 (5 O) 3.40 -0.42 -0.01", "O 89 (Ga3) 3.44 -0.81 -0.34", "O 164 (Ga3) 3.77 -0.12 0.00", "O 172 (Ga3) 3.80 -0.30 -0.29", "O 108 (Ga2Zn) 3.93 -0.33 0.03", "Ga 35 (5 O) 3.97 -0.65 -0.26"]}, "initial-state_shifts_in_r²SCAN_of_the_cell's_102_O": {"mean_change_from_the_perfect_film_of_the_12_within_4_Å_eV": -0.13, "greatest_eV": {"here": 0.96, "at_the_same_sites_in_the_perfect_film": 0.94}, "number_over_+0.8_eV": {"here": 3, "at_the_same_sites_in_the_perfect_film": 3}}, "rough_addition_to_the_shifts_beside_the_defect_if_it_were_alone,_with_no_background_or_free_carriers,_as_a_point_charge_in_the_film's_calculated_static_permittivity_eV": -0.24, "mean_seconds_for_one_hole_on_16_vCPUs,_with_the_last_two_starting_from_r²SCAN's_orbitals": {"the start in PBEsol": 204, "r²SCAN": 245, "LAK": 257, "HSE06": 2492}, "run_times": ["r²SCAN ground state, with core levels and field gradients, in VASP, 2 runs (174 to 175 atoms): 551 to 609 s each on 16 vCPUs (AMD EPYC, Intel Xeon).", "single points with a core hole in r²SCAN, then LAK, then HSE06, in VASP, 2 runs (175 atoms): 2,946 to 3,452 s each on 16 vCPUs (AMD EPYC).", "LAK ground state, with core levels and field gradients, in VASP (175 atoms): 928 s on 16 vCPUs (AMD EPYC).", "HSE06 ground state, with core levels and field gradients, in VASP (175 atoms): 3,275 s on 16 vCPUs (AMD EPYC)."]}